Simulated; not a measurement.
{"formula": "Sm11Ni4In9", "space_group": "Cmmm", "property": "pair of antisites", "of": {"defect": "In and Ni on each other's sites", "charge": 0}, "method": {"name": "r²SCAN supercell, relaxed in a fixed cell", "program": "our DFT code", "known_error": "It wasn't checked against measurement; in our tests larger cells changed it by up to 0.52 eV, and may change it by more where the two atoms aren't neighbours or leave their sites."}, "notes": ["Two nearby atoms of unlike elements, from among In, Ni and Sm, were exchanged in a supercell of 72 atoms that repeats every 11.1 Å, and all atoms were relaxed in the fixed cell.", "An element's sites are numbered in the order in which the structure lists them.", "The remaining notes are on the crystal's structure and ground state.", "Sm is calculated as trivalent, with its 4f electrons held in the core, so their moment and levels are left out. Its PAW file is pslibrary's, regenerated with an added f projector that was set by agreement with VASP."], "structure": {"cell": {"a": 14.632, "b": 21.932, "c": 3.703}, "sites": [["Sm", "2a", 0, 0, 0], ["Sm", "4g", 0.3131, 0, 0], ["Sm", "4i", 0, 0.1617, 0], ["Sm", "4i", 0, 0.3747, 0], ["Sm", "8p", 0.2477, 0.169, 0], ["Ni", "8q", 0.1528, 0.3985, 0.5], ["In", "2c", 0.5, 0, 0.5], ["In", "8q", 0.1028, 0.2648, 0.5], ["In", "8q", 0.1502, 0.0699, 0.5]], "relaxed_in": "r²SCAN", "starting_structure": "a calculated one from the Materials Project"}, "values": {"energy_to_exchange_two_nearby_atoms_eV": 1.65}, "ground_state": {"method": "r²SCAN", "program": "our DFT code", "energy_above_hull_meV_per_atom": 0, "magnetic_order_without_4f_moments": "none"}, "notes_on_the_results": {"notes": ["The cheapest pair that stays exchanged is In3–Ni (2.96 Å), whose exchange takes 1.65 eV.", "The mean distance to the atoms that were nearest to each site goes from 3.15 to 3.01 Å with Ni on In3's site (4 Sm and 2 In, which end at 2.81 to 3.10 Å) and from 2.92 to 3.03 Å with In on Ni's site (6 Sm, 1 In and 1 Ni, which end at 2.81 to 3.11 Å).", "A learned potential (PET-OMat) gave DFT its first guesses, and found no other low minimum by pushing the atoms around this pair, leaving aside any in which it goes back. Also relaxed: In2–Ni (3.02 Å), 0.08 eV higher; In1–Ni (3.16 Å), 0.24 eV higher; In3–Sm5 (3.19 Å), 0.63 eV higher; In2–Sm5 (3.21 Å), 0.64 eV higher; In2–Sm3 (3.29 Å), 0.66 eV higher; In2–Sm5 (3.51 Å), 0.71 eV higher; In3–Sm1 (3.26 Å), 0.75 eV higher; In1–Sm5 (5.55 Å), 0.83 eV higher; In3–Sm3 (3.51 Å), 0.83 eV higher; In1–Sm3 (7.65 Å), 0.85 eV higher; In2–Sm4 (3.39 Å), 0.95 eV higher; In1–Sm1 (7.55 Å), 1.02 eV higher; and 5 more. Part of that comparison is only on the relaxation's coarser k-points. Ni–Sm5 (2.78 Å), Ni–Sm2 (2.94 Å) and Ni–Sm4 (2.95 Å) don't count, since on relaxing one of the two atoms goes back to its own site. Further pairs were relaxed only with that potential, which puts In2–Sm2 (5.62 Å), In3–Sm4 (5.58 Å), Ni–Sm1 (5.85 Å) and 5 more higher, though it can misrank them, but can't rule out Ni–Sm5 (5.54 Å) and Ni–Sm3 (5.57 Å)."]}, "run_times": {"this_property": ["The learned potential PET-OMat, relaxations of a supercell with an antisite pair, 2 runs (72 atoms): 41 s (6 defect positions) and 88 s (25 defect positions) on 16 vCPUs.", "Our DFT code, r²SCAN relaxation in a fixed cell, 27 runs (72 atoms, 8 k-points): from 41 s (4 steps) to 8.0 min (18 steps) on 16 vCPUs, summing to 58 min.", "Our DFT code, r²SCAN single point, 47 runs: from 36 s (24 atoms, 270 k-points) to 39 min (72 atoms, 90 k-points, spin-polarised) on 16 vCPUs, summing to 3.7 h.", "Our DFT code, r²SCAN single point (24 atoms, 24 k-points): 30 s on 4 vCPUs (Intel Xeon).", "Our DFT code, r²SCAN single point (72 atoms, 90 k-points, spin-polarised): 18 min on 32 vCPUs (AMD EPYC).", "Together these used 85 vCPU-hours.", "Its runs, timed or not, include those on the perfect crystal."]}}